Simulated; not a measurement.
{"material": "WSeTe on HfS₂", "family": "stacked monolayers of transition-metal dichalcogenides", "design": {"first": "HfS2", "second": "WSeTe"}, "method": "VASP, version 6.6.1. Each free sheet is relaxed in r²SCAN+rVV10 within its structure type, after a rough relaxation in PBEsol. Its band edges against the vacuum are HSE06's, plus the shift that spin–orbit coupling gives them in r²SCAN. A common cell of the two, strained by up to about 3% and relaxed in r²SCAN+rVV10, gives the binding energy, the spacing, and the dipole that joining makes, which is added to the free sheets' offsets.", "check_against_measurements": {"summary": "Five measured barriers for electrons, all between dichalcogenides of Mo, W or Pt, were missed by 0.07 eV on average, and the difference between two that share a sheet by 0.13 eV, against 0.29 for predicting no change. Three are differences of excitons' energies that neglect their binding, so are probably too small (Baranowski 2017, Catanzaro 2023, Zhao 2024), one is converted from a valence offset (Li 2021, with Goryca 2019's gaps), and the only one from tunnelling spectra was missed by 0.26 eV (Zhang 2025). No polar sheet, no sheet of Zr, Hf or Pd, and no gap or binding energy was checked.", "properties": {"barrier for electrons": {"bar": "missed, with only five measured junctions and four independent changes, where it asks for six of each (their error in a change was 0.13 eV, against 0.29 for predicting none)", "least_change_taken_as_resolved": "0.3 eV"}}, "failed": {"barrier for holes": "an error in a change of 1.12 eV, against a bar of 0.35 and 1.07 for predicting no change, mostly through three doubtful measurements among nine"}}, "no_result": "The electrons did not reach self-consistency.", "run_times": ["r²SCAN+rVV10 relaxation of a free sheet in VASP, on 9×9 k-points, 2 runs (3 atoms): 265 to 325 s each on 16 vCPUs (Intel Xeon).", "r²SCAN and HSE06 bands of a free sheet in VASP, on 18×18 k-points, 2 runs (3 atoms): 206 to 241 s each on 16 vCPUs (Intel Xeon).", "r²SCAN bands of a free sheet with spin–orbit coupling in VASP, on 36×36 k-points, 2 runs (3 atoms): 333 to 525 s each on 16 vCPUs (AMD EPYC).", "r²SCAN+rVV10 search for the stack's spacing in VASP, on 2×2 k-points (75 atoms): 2,897 s on 60 vCPUs (AMD EPYC).", "r²SCAN+rVV10 relaxation of the stack in VASP, on 2×2 k-points (75 atoms): 1,387 s on 60 vCPUs (AMD EPYC).", "a step, with no result: 2,868 s on 60 vCPUs (AMD EPYC).", "r²SCAN+rVV10 energy and dipole of the stack's lower sheet in VASP, on 2×2 k-points (36 atoms): 485 s on 60 vCPUs (Intel Xeon).", "r²SCAN+rVV10 energy and dipole of the stack's upper sheet in VASP, on 2×2 k-points (39 atoms): 550 s on 60 vCPUs (AMD EPYC)."]}